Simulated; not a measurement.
{"material": "β-Al₀.₇₅In₀.₂₅GaO₃/β-Al₀.₂₅Ga₁.₇₅O₃ on β-Al₀.₇₅In₀.₂₅GaO₃(−201)", "family": "junctions of β-Ga₂O₃'s alloys", "design": {"substrate": "beta-Al0.75In0.25GaO3", "face": "-201", "first": "beta-Al0.75In0.25GaO3", "second": "beta-Al0.25Ga1.75O3"}, "junction": "β-Al₀.₇₅In₀.₂₅GaO₃/β-Al₀.₂₅Ga₁.₇₅O₃ on β-Al₀.₇₅In₀.₂₅GaO₃(−201)", "structure": "β-gallia", "substrate": "β-Al₀.₇₅In₀.₂₅GaO₃", "face": "(−201)", "method": {"program": "dft", "version": "0.2.0 for most permittivities and relaxations of superlattices", "settings": "PAW at 520 eV. Each layer is relaxed in r²SCAN as a strained bulk crystal. Its band edges are those of a dielectric-dependent hybrid, which is PBE0 with its share of exact exchange set once to the inverse of the layer's electronic permittivity in r²SCAN. r²SCAN adds the shifts from a finer k-mesh and from spin–orbit coupling. The potentials at the atoms of an r²SCAN superlattice line up the two layers, whose middles are held while the interfaces relax, and the barriers are the mean of its two interfaces'."}, "check_against_measurements": {"summary": "The barrier for electrons was compared with 10 measured junctions of β-(Al,Ga)₂O₃ on β-Ga₂O₃ (Bhuiyan et al., 2020, 2021 and 2023; Wakabayashi et al., 2018), each a valence offset from photoemission plus measured gaps, with up to 52% Al, which was rounded to eighths. Its mean error was 0.07 eV in a value and 0.12 eV in a change between two junctions, but nine of the ten come from one laboratory and are uncertain by 0.15 to 0.2 eV, and four are on (100), which isn't offered here since its calculated value depends by up to 0.2 eV on where the alloy's cell is cut. The barrier for holes, on which the type of alignment rests, failed its check, and the face's effect, alloys with In or more Al, other substrates and the gaps are unchecked.", "properties": {"barrier for electrons": {"bar": "met", "least_change_taken_as_resolved": "0.2 eV"}}, "failed": {"barrier for holes": "an error in a change of 0.133 eV, against a bar of 0.06 and 0.125 for predicting no change"}}, "warnings": "An alloy is one small ordered cell, the interfaces are undoped, and the atoms don't vibrate. Whether a layer could be grown, or would relax its strain, separate or take another structure, is untested.", "definitions": "The barrier for electrons is the second layer's conduction edge less the first's, and that for holes is the first's valence edge less the second's. Of the four methods, the last is the result, and the only one that the check against measurements speaks of. The substrate only sets the lattice in the plane. Strain is positive under tension, against a lattice that in an alloy is interpolated linearly between calculated ones.", "barriers_from_the_first_layer_into_the_second_eV": {"r²SCAN": {"electrons": -0.364, "holes": 0.189}, "HSE06": {"electrons": -0.323, "holes": 0.181}, "dielectric-dependent hybrid": {"electrons": -0.374, "holes": 0.087}, "that hybrid with spin–orbit coupling": {"electrons": -0.375, "holes": 0.087}}, "calculated_alignment": "between straddling and staggered, as one barrier is under 0.1 eV", "layers": [{"material": "β-Al₀.₇₅In₀.₂₅GaO₃", "is_an_ordered_model_of_an_alloy": true, "strains_along_the_cell_vectors_in_the_plane_percent": [0.0, 0.0], "principal_strains_in_the_plane_percent": [0.0, 0.0], "strain_along_the_growth_percent": -0.06, "mean_bonds_A": {"In–O": 2.133, "Al–O": 1.951, "Ga–O in tetrahedra": 1.847}, "electronic_permittivity_r2scan": 3.5, "share_of_exact_exchange": 0.286, "orbitals_of_the_edges_r2scan": {"valence": {"O 2p": 0.982, "Ga 3d": 0.009}, "conduction": {"O 2s": 0.293, "O 2p": 0.071, "In 5s": 0.153, "Al 3s": 0.124, "Ga 4s": 0.343, "Ga 4p": 0.009}}, "gap_eV": {"r²SCAN": 3.311, "HSE06": 4.417, "dielectric-dependent hybrid": 5.515, "that hybrid with spin–orbit coupling": 5.516}, "structure_before_relaxing_A": {"symbols": ["O", "O", "O", "O", "O", "O", "O", "O", "O", "O", "O", "O", "In", "Al", "Al", "Al", "Ga", "Ga", "Ga", "Ga"], "cell": [[14.788229, 0.0, 0.0], [0.0, 3.037, 0.0], [3.419684, 0.0, 4.672244]], "positions": [[3.300435, 0.0, 1.013877], [10.694549, 1.5185, 1.013877], [13.100501, 0.0, 1.027894], [5.706387, 1.5185, 1.027894], [8.241178, 0.0, 1.238145], [15.635292, 1.5185, 1.238145], [9.966735, 0.0, 3.434099], [2.572621, 1.5185, 3.434099], [5.107411, 0.0, 3.64435], [12.501526, 1.5185, 3.64435], [14.907478, 0.0, 3.658367], [7.513363, 1.5185, 3.658367], [5.048516, 0.0, 0.028033], [12.44263, 1.5185, 0.028033], [13.159397, 0.0, 4.64421], [5.765283, 1.5185, 4.64421], [14.773866, 0.0, 1.798814], [7.379752, 1.5185, 1.798814], [3.434046, 0.0, 2.87343], [10.828161, 1.5185, 2.87343]]}, "structure_after_relaxing_A": {"symbols": ["O", "O", "O", "O", "O", "O", "O", "O", "O", "O", "O", "O", "In", "Al", "Al", "Al", "Ga", "Ga", "Ga", "Ga"], "cell": [[14.788229, 0.0, 0.0], [0.0, 3.037, 0.0], [3.470592, 0.0, 4.669305]], "positions": [[3.120113, -0.0, 1.0364], [10.77927, 1.5185, 0.949339], [13.062715, -0.0, 0.984186], [5.805544, 1.5185, 1.174814], [8.40767, 0.0, 1.210536], [15.584325, 1.5185, 1.221239], [10.200844, 0.0, 3.359418], [2.509396, 1.5185, 3.480255], [5.006859, -0.0, 3.743694], [12.660986, 1.5185, 3.703112], [14.948904, 0.0, 3.670967], [7.370764, 1.5185, 3.616046], [5.046527, -0.0, -0.012479], [12.424362, 1.5185, -0.011737], [13.307947, 0.0, 4.655181], [5.671722, 1.5185, 4.663517], [14.726013, -0.0, 1.797608], [7.513201, 1.5185, 1.759095], [3.371209, -0.0, 2.895723], [11.069838, 1.5185, 2.796134]]}}, {"material": "β-Al₀.₂₅Ga₁.₇₅O₃", "is_an_ordered_model_of_an_alloy": true, "strains_along_the_cell_vectors_in_the_plane_percent": [0.82, 0.46], "principal_strains_in_the_plane_percent": [0.46, 0.82], "strain_along_the_growth_percent": -0.53, "mean_bonds_A": {"Al–O": 1.95, "Ga–O": 2.0, "Ga–O in tetrahedra": 1.847}, "electronic_permittivity_r2scan": 3.67, "share_of_exact_exchange": 0.272, "orbitals_of_the_edges_r2scan": {"valence": {"O 2p": 0.984, "Ga 3d": 0.011}, "conduction": {"O 2s": 0.313, "O 2p": 0.026, "Al 3s": 0.04, "Ga 4s": 0.609, "Ga 4p": 0.011}}, "gap_eV": {"r²SCAN": 3.137, "HSE06": 4.276, "dielectric-dependent hybrid": 5.228, "that hybrid with spin–orbit coupling": 5.228}, "structure_before_relaxing_A": {"symbols": ["O", "O", "O", "O", "O", "O", "O", "O", "O", "O", "O", "O", "Al", "Ga", "Ga", "Ga", "Ga", "Ga", "Ga", "Ga"], "cell": [[14.788229, 0.0, 0.0], [0.0, 3.037, 0.0], [3.399371, 0.0, 4.6534]], "positions": [[3.296027, 0.0, 1.009788], [10.690141, 1.5185, 1.009788], [13.096032, 0.0, 1.023748], [5.701918, 1.5185, 1.023748], [8.235795, 0.0, 1.233151], [15.629909, 1.5185, 1.233151], [9.951805, 0.0, 3.420249], [2.55769, 1.5185, 3.420249], [5.091567, 0.0, 3.629652], [12.485681, 1.5185, 3.629652], [14.891572, 0.0, 3.643612], [7.497458, 1.5185, 3.643612], [5.048394, 0.0, 0.02792], [12.442508, 1.5185, 0.02792], [13.139205, 0.0, 4.625479], [5.745091, 1.5185, 4.625479], [14.766046, 0.0, 1.791559], [7.371931, 1.5185, 1.791559], [3.421554, 0.0, 2.861841], [10.815668, 1.5185, 2.861841]]}, "structure_after_relaxing_A": {"symbols": ["O", "O", "O", "O", "O", "O", "O", "O", "O", "O", "O", "O", "Al", "Ga", "Ga", "Ga", "Ga", "Ga", "Ga", "Ga"], "cell": [[14.788229, 0.0, 0.0], [0.0, 3.037, 0.0], [3.436001, 0.0, 4.64678]], "positions": [[3.380819, 0.0, 0.991091], [10.691276, 1.5185, 1.023102], [13.128271, 0.0, 1.014376], [5.702757, 1.5185, 0.958062], [8.220739, -0.0, 1.228614], [15.669484, 1.5185, 1.217229], [9.917589, -0.0, 3.462056], [2.598518, 1.5185, 3.41911], [5.143728, 0.0, 3.616416], [12.470716, 1.5185, 3.631827], [14.906533, -0.0, 3.640834], [7.55881, 1.5185, 3.651403], [5.049034, -0.0, 0.01029], [12.44419, 1.5185, 0.019978], [13.147864, -0.0, 4.638815], [5.815016, 1.5185, 4.630472], [14.793649, 0.0, 1.779007], [7.343754, 1.5185, 1.787535], [3.471185, 0.0, 2.856942], [10.788369, 1.5185, 2.890637]]}}], "superlattice": {"thicknesses_A": {"β-Al₀.₂₅Ga₁.₇₅O₃": 13.9, "β-Al₀.₇₅In₀.₂₅GaO₃": 14.0}, "atoms_held": [1, 4, 7, 10, 13, 16, 19, 22, 25, 28, 31, 34, 37, 40, 43, 46, 49, 52, 55, 58, 61, 64, 67, 70, 73, 76, 79, 82, 85, 88, 91, 94, 97, 100, 103, 106, 109, 112, 115, 118], "structure_before_relaxing_A": {"symbols": ["O", "O", "O", "O", "O", "O", "O", "O", "O", "O", "O", "O", "O", "O", "O", "O", "O", "O", "O", "O", "O", "O", "O", "O", "O", "O", "O", "O", "O", "O", "O", "O", "O", "O", "O", "O", "Al", "Al", "Al", "Ga", "Ga", "Ga", "Ga", "Ga", "Ga", "Ga", "Ga", "Ga", "Ga", "Ga", "Ga", "Ga", "Ga", "Ga", "Ga", "Ga", "Ga", "Ga", "Ga", "Ga", "O", "O", "O", "O", "O", "O", "O", "O", "O", "O", "O", "O", "O", "O", "O", "O", "O", "O", "O", "O", "O", "O", "O", "O", "O", "O", "O", "O", "O", "O", "O", "O", "O", "O", "O", "O", "In", "In", "In", "Al", "Al", "Al", "Al", "Al", "Al", "Al", "Al", "Al", "Ga", "Ga", "Ga", "Ga", "Ga", "Ga", "Ga", "Ga", "Ga", "Ga", "Ga", "Ga"], "cell": [[14.788229, 0.0, 0.0], [0.0, 3.037, 0.0], [5.93155, 0.0, 27.948255]], "positions": [[3.380819, 0.0, 0.991091], [6.81682, 0.0, 5.637871], [10.252821, 0.0, 10.284651], [10.691276, 1.5185, 1.023102], [14.127277, 1.5185, 5.669882], [2.775049, 1.5185, 10.316662], [13.128271, 0.0, 1.014376], [1.776043, 0.0, 5.661156], [5.212044, 0.0, 10.307936], [5.702757, 1.5185, 0.958062], [9.138758, 1.5185, 5.604842], [12.574759, 1.5185, 10.251622], [8.220739, 0.0, 1.228614], [11.65674, 0.0, 5.875394], [15.092741, 0.0, 10.522174], [0.881255, 1.5185, 1.217229], [4.317256, 1.5185, 5.864009], [7.753257, 1.5185, 10.510789], [9.917589, 0.0, 3.462056], [13.35359, 0.0, 8.108836], [16.789591, 0.0, 12.755616], [2.598518, 1.5185, 3.41911], [6.034519, 1.5185, 8.06589], [9.47052, 1.5185, 12.71267], [5.143728, 0.0, 3.616416], [8.579729, 0.0, 8.263196], [12.01573, 0.0, 12.909976], [12.470716, 1.5185, 3.631827], [15.906717, 1.5185, 8.278607], [4.554489, 1.5185, 12.925387], [14.906533, 0.0, 3.640834], [3.554305, 0.0, 8.287614], [6.990306, 0.0, 12.934394], [7.55881, 1.5185, 3.651403], [10.994811, 1.5185, 8.298183], [14.430812, 1.5185, 12.944963], [5.049034, 0.0, 0.01029], [8.485035, 0.0, 4.65707], [11.921036, 0.0, 9.30385], [12.44419, 1.5185, 0.019978], [1.091962, 1.5185, 4.666758], [4.527963, 1.5185, 9.313538], [13.147864, 0.0, 4.638815], [16.583865, 0.0, 9.285595], [5.231637, 0.0, 13.932375], [5.815016, 1.5185, 4.630472], [9.251017, 1.5185, 9.277252], [12.687018, 1.5185, 13.924032], [14.793649, 0.0, 1.779007], [3.441421, 0.0, 6.425787], [6.877422, 0.0, 11.072567], [7.343754, 1.5185, 1.787535], [10.779755, 1.5185, 6.434315], [14.215756, 1.5185, 11.081095], [3.471185, 0.0, 2.856942], [6.907186, 0.0, 7.503722], [10.343187, 0.0, 12.150502], [10.788369, 1.5185, 2.890637], [14.22437, 1.5185, 7.537417], [2.872142, 1.5185, 12.184197], [13.428116, 0.0, 14.97674], [16.898708, 0.0, 19.646045], [5.581071, 0.0, 24.31535], [6.299044, 1.5185, 14.889679], [9.769636, 1.5185, 19.558984], [13.240228, 1.5185, 24.228289], [8.582489, 0.0, 14.924526], [12.053081, 0.0, 19.593831], [15.523673, 0.0, 24.263136], [16.113547, 1.5185, 15.115154], [4.79591, 1.5185, 19.784459], [8.266502, 1.5185, 24.453764], [3.927444, 0.0, 15.150876], [7.398036, 0.0, 19.820181], [10.868628, 0.0, 24.489486], [11.104099, 1.5185, 15.161579], [14.574691, 1.5185, 19.830884], [18.045283, 1.5185, 24.500189], [5.720618, 0.0, 17.299758], [9.19121, 0.0, 21.969063], [12.661802, 0.0, 26.638368], [12.817399, 1.5185, 17.420595], [16.287991, 1.5185, 22.0899], [19.758583, 1.5185, 26.759205], [15.314862, 0.0, 17.684034], [18.785454, 0.0, 22.353339], [7.467817, 0.0, 27.022644], [8.18076, 1.5185, 17.643452], [11.651352, 1.5185, 22.312757], [15.121944, 1.5185, 26.982062], [10.468678, 0.0, 17.611307], [13.93927, 0.0, 22.280612], [17.409862, 0.0, 26.949917], [17.678767, 1.5185, 17.556386], [6.36113, 1.5185, 22.225691], [9.831722, 1.5185, 26.894996], [15.35453, 0.0, 13.927861], [4.036893, 0.0, 18.597166], [7.507485, 0.0, 23.266471], [7.944136, 1.5185, 13.928603], [11.414728, 1.5185, 18.597908], [14.88532, 1.5185, 23.267213], [8.827721, 0.0, 18.595521], [12.298313, 0.0, 23.264826], [15.768905, 0.0, 27.934131], [15.979725, 1.5185, 18.603857], [19.450317, 1.5185, 23.273162], [8.13268, 1.5185, 27.942467], [10.245787, 0.0, 15.737948], [13.716379, 0.0, 20.407253], [17.186971, 0.0, 25.076558], [17.821204, 1.5185, 15.699435], [6.503567, 1.5185, 20.36874], [9.974159, 1.5185, 25.038045], [13.679212, 0.0, 16.836063], [17.149804, 0.0, 21.505368], [5.832167, 0.0, 26.174673], [6.589612, 1.5185, 16.736474], [10.060204, 1.5185, 21.405779], [13.530796, 1.5185, 26.075084]]}, "structure_after_relaxing_A": {"symbols": ["O", "O", "O", "O", "O", "O", "O", "O", "O", "O", "O", "O", "O", "O", "O", "O", "O", "O", "O", "O", "O", "O", "O", "O", "O", "O", "O", "O", "O", "O", "O", "O", "O", "O", "O", "O", "Al", "Al", "Al", "Ga", "Ga", "Ga", "Ga", "Ga", "Ga", "Ga", "Ga", "Ga", "Ga", "Ga", "Ga", "Ga", "Ga", "Ga", "Ga", "Ga", "Ga", "Ga", "Ga", "Ga", "O", "O", "O", "O", "O", "O", "O", "O", "O", "O", "O", "O", "O", "O", "O", "O", "O", "O", "O", "O", "O", "O", "O", "O", "O", "O", "O", "O", "O", "O", "O", "O", "O", "O", "O", "O", "In", "In", "In", "Al", "Al", "Al", "Al", "Al", "Al", "Al", "Al", "Al", "Ga", "Ga", "Ga", "Ga", "Ga", "Ga", "Ga", "Ga", "Ga", "Ga", "Ga", "Ga"], "cell": [[14.788229, 0.0, 0.0], [0.0, 3.037, 0.0], [5.93155, 0.0, 27.948255]], "positions": [[3.336579, -0.0, 0.945764], [6.81682, 0.0, 5.637871], [10.23397, -0.0, 10.287141], [10.631514, 1.5185, 1.003009], [14.127277, 1.5185, 5.669882], [2.796549, 1.5185, 10.265953], [13.109069, -0.0, 1.01896], [1.776043, 0.0, 5.661156], [5.19624, -0.0, 10.324927], [5.715168, 1.5185, 0.950032], [9.138758, 1.5185, 5.604842], [12.546163, 1.5185, 10.223883], [8.262143, 0.0, 1.185523], [11.65674, 0.0, 5.875394], [15.10809, 0.0, 10.544182], [0.921641, 1.5185, 1.184651], [4.317256, 1.5185, 5.864009], [7.738116, 1.5185, 10.490756], [9.912297, -0.0, 3.458932], [13.35359, 0.0, 8.108836], [17.046475, 0.0, 12.667708], [2.597436, 1.5185, 3.41318], [6.034519, 1.5185, 8.06589], [9.401374, 1.5185, 12.724392], [5.123512, -0.0, 3.603626], [8.579729, 0.0, 8.263196], [11.900224, -0.0, 12.951248], [12.453097, 1.5185, 3.629602], [15.906717, 1.5185, 8.278607], [4.722681, 1.5185, 12.9197], [14.903545, -0.0, 3.619967], [3.554305, 0.0, 8.287614], [7.098006, 0.0, 12.928259], [7.55543, 1.5185, 3.632792], [10.994811, 1.5185, 8.298183], [14.232956, 1.5185, 12.867712], [5.039101, -0.0, 0.010712], [8.485035, 0.0, 4.65707], [11.89938, -0.0, 9.282646], [12.397868, 1.5185, 0.023001], [1.091962, 1.5185, 4.666758], [4.533056, 1.5185, 9.279417], [13.145866, -0.0, 4.617172], [16.583865, 0.0, 9.285595], [5.362405, 0.0, 13.939527], [5.803493, 1.5185, 4.604555], [9.251017, 1.5185, 9.277252], [12.535545, 1.5185, 13.97514], [14.811773, 0.0, 1.737485], [3.441421, 0.0, 6.425787], [6.875937, -0.0, 11.076255], [7.377777, 1.5185, 1.755456], [10.779755, 1.5185, 6.434315], [14.180943, 1.5185, 11.015151], [3.451409, -0.0, 2.817504], [6.907186, 0.0, 7.503722], [10.266466, -0.0, 12.153202], [10.775453, 1.5185, 2.870166], [14.22437, 1.5185, 7.537417], [3.094539, 1.5185, 12.092022], [13.468817, 0.0, 15.025718], [16.898708, 0.0, 19.646045], [5.601567, 0.0, 24.314848], [6.360311, 1.5185, 14.90997], [9.769636, 1.5185, 19.558984], [13.223973, 1.5185, 24.277674], [8.610413, 0.0, 14.913343], [12.053081, 0.0, 19.593831], [15.538277, 0.0, 24.24527], [16.075328, 1.5185, 15.127177], [4.79591, 1.5185, 19.784459], [8.299347, 1.5185, 24.484478], [3.878415, -0.0, 15.201928], [7.398036, 0.0, 19.820181], [10.861316, -0.0, 24.468656], [11.066829, 1.5185, 15.203162], [14.574691, 1.5185, 19.830884], [18.058742, 1.5185, 24.519126], [5.724878, 0.0, 17.304472], [9.19121, 0.0, 21.969063], [12.411895, -0.0, 26.734796], [12.819022, 1.5185, 17.429639], [16.287991, 1.5185, 22.0899], [19.830207, 1.5185, 26.748491], [15.332414, 0.0, 17.700002], [18.785454, 0.0, 22.353339], [7.581588, 0.0, 26.991302], [8.19771, 1.5185, 17.643557], [11.651352, 1.5185, 22.312757], [14.96312, 1.5185, 26.989515], [10.472773, 0.0, 17.63318], [13.93927, 0.0, 22.280612], [17.297597, -0.0, 26.956908], [17.670144, 1.5185, 17.578769], [6.36113, 1.5185, 22.225691], [10.019611, 1.5185, 26.96575], [15.351447, -0.0, 13.915488], [4.036893, 0.0, 18.597166], [7.527954, 0.0, 23.287761], [7.996552, 1.5185, 13.924868], [11.414728, 1.5185, 18.597908], [14.888937, 1.5185, 23.298632], [8.832909, 0.0, 18.61652], [12.298313, 0.0, 23.264826], [15.632769, -0.0, 27.935301], [15.99024, 1.5185, 18.628109], [19.450317, 1.5185, 23.273162], [8.283544, 1.5185, 27.892086], [10.227852, -0.0, 15.782072], [13.716379, 0.0, 20.407253], [17.183586, -0.0, 25.075827], [17.769706, 1.5185, 15.729528], [6.503567, 1.5185, 20.36874], [10.015003, 1.5185, 25.093913], [13.698923, 0.0, 16.878176], [17.149804, 0.0, 21.505368], [5.909291, 0.0, 26.172399], [6.599092, 1.5185, 16.758696], [10.060204, 1.5185, 21.405779], [13.317329, 1.5185, 26.165871]]}}, "run_times": ["r²SCAN relaxation of a strained layer in the DFT code, 2 runs (20 atoms): 23 to 110 s each on 16 vCPUs (AMD EPYC, Intel Xeon).", "r²SCAN bands and permittivity of a strained layer in the DFT code, 2 runs (20 atoms): 51 to 107 s each on 16 vCPUs (AMD EPYC, Intel Xeon).", "r²SCAN, HSE06, dielectric-dependent hybrid and spin–orbit levels of a strained layer in the DFT code, 2 runs (20 atoms): 39 to 71 s each on 16 vCPUs (AMD EPYC).", "r²SCAN relaxation of the superlattice (120 atoms): 70 s on 16 vCPUs (AMD EPYC)."]}